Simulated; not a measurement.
{"formula": "Rb2PtSeS", "space_group": "Imm2", "property": "effective masses", "method": {"name": "r²SCAN+rVV10 without spin–orbit coupling or phonons, as the bare bands' conductivity masses, averaged over each edge's carriers at 300 K", "program": "The DFT code and BoltzTraP2 26.3.1", "known_error": "In our tests against HSE06 with spin–orbit coupling, r²SCAN's mean masses were 8% off for the electrons of 12 semiconductors and 13% off for the holes of nine, which were mostly too light."}, "notes": ["A carrier's mass is the harmonic mean over directions.", "The distance to the next band is the least at one k-point, among the states within 0.1 eV of the edge.", "Spin–orbit coupling on its heavy atoms can change the masses markedly.", "Coordinates of k are in the reciprocal axes of the conventional cell.", "The remaining notes are on the crystal's structure and ground state.", "The gap in r²SCAN+rVV10 is typically 20 to 30% too narrow, by our tests."], "structure": {"cell": {"a": 3.703, "b": 9.926, "c": 7.409}, "sites": [["Rb", "4d", 0, 0.1936, 0], ["Pt", "2a", 0, 0, 0.4792], ["Se", "2b", 0, 0.5, 0.2019], ["S", "2b", 0, 0.5, 0.7761]], "relaxed_in": "r²SCAN+rVV10", "starting_structure": "a calculated one from the Open Quantum Materials Database"}, "values": {"electron_mass_mₑ": 0.76, "electron_masses_by_direction_mₑ": {"along a": 0.4, "along c": 0.74, "along b": 9.3}, "electron_density_of_states_mass_mₑ": 2.8, "effective_density_of_conduction_states_at_300_K_per_cm3": 1.2e+20, "conduction_bottom_at": "near k = (0.26, 0, 0.5)", "distance_to_the_next_conduction_band_eV": 1.98, "hole_mass_mₑ": 1.3, "hole_masses_by_direction_mₑ": {"along a": 0.71, "along c": 1.4, "along b": 11}, "hole_density_of_states_mass_mₑ": 2.5, "effective_density_of_valence_states_at_300_K_per_cm3": 9.9e+19, "valence_top_at": "Γ", "distance_to_the_next_valence_band_eV": 0.76}, "ground_state": {"method": "r²SCAN+rVV10", "program": "dft", "energy_above_hull_meV_per_atom": 6, "magnetic_order": "none"}, "run_times": {"this_property": ["r²SCAN+rVV10 single point with band energies (5 atoms, 72 k-points, bands at 78 k-points): 9 s on 4 vCPUs (AMD EPYC).", "r²SCAN+rVV10 single point with band energies, 4 runs (5 atoms, 72 k-points): from 7 s (bands at 290 k-points) to 15 s (bands at 320 k-points) on 16 vCPUs, summing to 36 s.", "BoltzTraP2, band interpolation and Boltzmann transport (5 atoms, 2 bands, 583 irreducible k-points): 10 s on 4 vCPUs (Intel Xeon).", "Together these used 11 vCPU-minutes."]}}